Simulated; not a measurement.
{"formula": "CsNa2Be6(BO3)5", "space_group": "C2", "property": "electric field gradients and quadrupole couplings", "method": {"name": "r²SCAN", "program": "dft", "known_error": "In our tests on 74 crystals, 83 quadrupole couplings of various elements lay typically 10% from the measured ones, and within 25% four times in five, though small ones can be far off."}, "notes": ["The gradients are for atoms at rest. Vzz is the tensor's principal value of largest size. A coupling is the size of eQVzz/h, for the isotope's tabulated quadrupole moment Q (Stone, IAEA, INDC(NDS)-0833, 2021). A site's number counts its element's sites in the structure's order.", "The remaining notes are on the crystal's structure and ground state.", "The gap in r²SCAN is typically 20 to 30% too narrow, by our tests."], "caution": "Some of these results are doubtful; see the notes after them.", "structure": {"cell": {"a": 13.872, "b": 4.418, "c": 10.848, "beta": 103.19}, "sites": [["Cs", "2a", 0, 0.0036, 0], ["Na", "4c", 0.1859, 0.4817, 0.5412], ["Be", "4c", 0.0125, 0.4754, 0.6346], ["Be", "4c", 0.1423, 0.975, 0.7017], ["Be", "4c", 0.2426, 0.4783, 0.0777], ["B", "2b", 0, 0.9692, 0.5], ["B", "4c", 0.1619, 0.4763, 0.8357], ["B", "4c", 0.1661, 0.4908, 0.2758], ["O", "2b", 0, 0.2784, 0.5], ["O", "4c", 0.0538, 0.8116, 0.6011], ["O", "4c", 0.0886, 0.4959, 0.3325], ["O", "4c", 0.1096, 0.3217, 0.7313], ["O", "4c", 0.1553, 0.4941, 0.1478], ["O", "4c", 0.1636, 0.7857, 0.8346], ["O", "4c", 0.2116, 0.3196, 0.9394], ["O", "4c", 0.2386, 0.9826, 0.6422]], "relaxed_in": "r²SCAN", "starting_structure": "a measured one from the Crystallography Open Database"}, "values": {"sites": {"Cs": {"Vzz_1e21_V_per_m2": -6.18, "asymmetry": 0.64, "isotope": "133Cs", "quadrupole_coupling_size_MHz": 0.512, "highest_NQR_line_MHz": 0.105}, "Na": {"Vzz_1e21_V_per_m2": -0.75, "asymmetry": 0.76, "isotope": "23Na", "quadrupole_coupling_size_MHz": 1.87, "highest_NQR_line_MHz": 1.02}, "Be1": {"Vzz_1e21_V_per_m2": -0.4, "asymmetry": 0.07, "isotope": "9Be", "quadrupole_coupling_size_MHz": 0.509, "highest_NQR_line_MHz": 0.255}, "Be2": {"Vzz_1e21_V_per_m2": -0.28, "asymmetry": 0.11, "isotope": "9Be", "quadrupole_coupling_size_MHz": 0.352, "highest_NQR_line_MHz": 0.176}, "Be3": {"Vzz_1e21_V_per_m2": -0.42, "asymmetry": 0.22, "isotope": "9Be", "quadrupole_coupling_size_MHz": 0.543, "highest_NQR_line_MHz": 0.274}, "B1": {"Vzz_1e21_V_per_m2": 2.68, "asymmetry": 0.01, "Vzz_axis": "at 90° to its shortest bond (to O)", "isotope": "11B", "quadrupole_coupling_size_MHz": 2.63, "highest_NQR_line_MHz": 1.32}, "B2": {"Vzz_1e21_V_per_m2": 2.65, "asymmetry": 0.07, "Vzz_axis": "at 88° to its shortest bond (to O)", "isotope": "11B", "quadrupole_coupling_size_MHz": 2.6, "highest_NQR_line_MHz": 1.3}, "B3": {"Vzz_1e21_V_per_m2": 2.55, "asymmetry": 0.23, "Vzz_axis": "along b", "isotope": "11B", "quadrupole_coupling_size_MHz": 2.5, "highest_NQR_line_MHz": 1.26}, "O1": {"Vzz_1e21_V_per_m2": 5.86, "asymmetry": 0.71, "isotope": "17O", "quadrupole_coupling_size_MHz": 3.63, "highest_NQR_line_MHz": 1.01}, "O2": {"Vzz_1e21_V_per_m2": 5.74, "asymmetry": 0.64, "isotope": "17O", "quadrupole_coupling_size_MHz": 3.55, "highest_NQR_line_MHz": 0.998}, "O3": {"Vzz_1e21_V_per_m2": 7.12, "asymmetry": 0.85, "isotope": "17O", "quadrupole_coupling_size_MHz": 4.41, "highest_NQR_line_MHz": 1.19}, "O4": {"Vzz_1e21_V_per_m2": 5.95, "asymmetry": 0.94, "isotope": "17O", "quadrupole_coupling_size_MHz": 3.68, "highest_NQR_line_MHz": 0.984}, "O5": {"Vzz_1e21_V_per_m2": 6.04, "asymmetry": 0.76, "isotope": "17O", "quadrupole_coupling_size_MHz": 3.74, "highest_NQR_line_MHz": 1.03}, "O6": {"Vzz_1e21_V_per_m2": 6.3, "asymmetry": 0.16, "isotope": "17O", "quadrupole_coupling_size_MHz": 3.9, "highest_NQR_line_MHz": 1.16}, "O7": {"Vzz_1e21_V_per_m2": 6.04, "asymmetry": 0.86, "isotope": "17O", "quadrupole_coupling_size_MHz": 3.74, "highest_NQR_line_MHz": 1.01}, "O8": {"Vzz_1e21_V_per_m2": 5.43, "asymmetry": 0.53, "isotope": "17O", "quadrupole_coupling_size_MHz": 3.36, "highest_NQR_line_MHz": 0.96}}}, "ground_state": {"method": "r²SCAN", "program": "dft", "energy_above_hull_meV_per_atom": 7, "magnetic_order": "none"}, "notes_on_the_results": {"notes": ["By Löwdin's projections, B1's p orbital along the axis of Vzz holds 0.50 electrons, and the two across it 0.62 each on average; B2's p orbital along the axis of Vzz holds 0.50 electrons, and the two across it 0.62 each on average; B3's p orbital along the axis of Vzz holds 0.55 electrons, and the two across it 0.63 each on average. These counts move charge from anions to cations, so they compare only between sites with like neighbours, and to about 0.03 electron. In our tests an imbalance of under 0.2 electron followed the gradient poorly.", "Where the asymmetry is near 1, Vzz's sign and axis say little."]}, "run_times": {"this_property": ["r²SCAN single point with electric field gradients (29 atoms, 144 k-points): 14 s on 16 vCPUs (AMD EPYC).", "r²SCAN single point (29 atoms, 144 k-points): 24 s on 16 vCPUs (AMD EPYC).", "Together these used 10 vCPU-minutes."]}}